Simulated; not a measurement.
{"formula": "Rb2Se2", "space_group": "P-62m", "property": "band gap", "method": {"name": "HSE06, without phonons or spin–orbit coupling, but for the values that name the coupling", "program": "dft", "known_error": "In our tests on 150 semiconductors to which it gave 1 to 4 eV, HSE06 missed the measured gap by 0.3 eV on average, and was up to about 1 eV too narrow in ionic ones."}, "notes": ["The change that spin–orbit coupling makes to the gap is from HSE06 made self-consistent with it.", "In our tests on 16 gaps under 4 eV, HSE06 with the coupling was 0.2 eV narrower than measured on average, and it can be 1 eV narrower in an ionic crystal.", "The remaining notes are on the crystal's structure and ground state.", "A real form can lie above another if it is made at high pressure or temperature. DFT can also misrank two forms, as r²SCAN puts rutile above anatase, and hcp Co above bcc."], "structure": {"cell": {"a": 9.272, "c": 6.145}, "sites": [["Rb", "3f", 0.3134, 0, 0], ["Rb", "3g", 0.6479, 0, 0.5], ["Se", "2e", 0, 0, 0.3045], ["Se", "4h", "1/3", "2/3", 0.1969]], "relaxed_in": "r²SCAN+rVV10", "starting_structure": "a calculated one from the Materials Project"}, "values": {"band_gap_eV": 1.87, "gap_type": "indirect", "valence_top_at": "Γ", "conduction_bottom_at": "A", "least_direct_gap_eV": 2.2, "least_direct_gap_at": "A", "band_gap_with_spin_orbit_eV": 1.75, "least_direct_gap_with_spin_orbit_eV": 2.09}, "ground_state": {"method": "r²SCAN+rVV10", "program": "dft", "energy_above_hull_meV_per_atom": 14, "band_gap_eV": 1.18, "magnetic_order": "none"}, "notes_on_the_results": {"notes": ["The remaining notes are on the crystal's structure and ground state.", "The crystal lies 14 meV per atom above another structure of this formula, one built by analogy with a form of RbTe, in space group Pbam."]}, "run_times": {"this_property": ["HSE06 single point with band energies, 2 runs (12 atoms, bands at 4 k-points): 22 s (12 k-points) and 46 s (45 k-points) on 16 vCPUs (AMD EPYC).", "r²SCAN+SOC single point with band energies (12 atoms, 36 k-points, with a search for the band edges over many further k-points): 27 s on 16 vCPUs (AMD EPYC).", "HSE06+SOC single point with band energies (12 atoms, 12 k-points, bands at 1 k-point): 57 s on 32 vCPUs (AMD EPYC).", "r²SCAN single point, 2 runs (12 atoms): 17 s (36 k-points) and 27 s (96 k-points) on 4 vCPUs (AMD EPYC).", "r²SCAN single point with band energies (12 atoms, 36 k-points, bands at 44 k-points): 20 s on 16 vCPUs (AMD EPYC).", "r²SCAN single point with band energies, 2 runs (12 atoms, 36 k-points): 22 s (bands at 6 k-points) and 25 s (bands at 12 k-points) on 4 vCPUs (AMD EPYC).", "Together these used 67 vCPU-minutes."]}}